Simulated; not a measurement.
{"formula": "MgHgSi2P4", "space_group": "I-4", "property": "point defect", "of": {"defect": "Al on Si's site", "site": ["Si", "2b", 0, 0, 0.5]}, "method": {"name": "HSE06 supercell at one k-point, with the atoms held where r²SCAN left them after a search in PBEsol, and corrected for its size", "program": "VASP 6.6.1, with our DFT code for the band gap and the permittivities, and pydefect 0.10.1 for the correction"}, "notes": ["VASP then ran HSE06 on three of the defect's structures and on the perfect cell, with the atoms held. Those are the states that were stable in r²SCAN or might become so, and the hybrid hasn't tested any other charge. The valence-band top is the perfect cell's highest level, moved by r²SCAN's step from its k-point to the true top, and the gap of 2.2 eV is HSE06's by our DFT code. These values leave out spin–orbit coupling, which hardly changes the ground state's gap.", "Only the nearest neighbours are listed, so longer bonds may be left out.", "The remaining notes are on the crystal's structure and ground state.", "The gap in r²SCAN is typically 20 to 30% too narrow, by our tests."], "caution": "Some of these results are doubtful; see the notes after them.", "structure": {"cell": {"a": 5.675, "c": 10.427}, "sites": [["Mg", "2a", 0, 0, 0], ["Hg", "2c", 0, 0.5, 0.25], ["Si", "2b", 0, 0, 0.5], ["Si", "2d", 0, 0.5, 0.75], ["P", "8g", 0.2064, 0.7467, 0.6231]], "relaxed_in": "r²SCAN", "starting_structure": "a calculated one from the Open Quantum Materials Database"}, "values": {"host_band_gap_eV": 2.2, "stable_charges": [0, -1], "transition_levels": [{"charges": "0/-1", "above_valence_band_eV": null, "below_conduction_band_eV": null}]}, "ground_state": {"method": "r²SCAN", "program": "our DFT code", "energy_above_hull_meV_per_atom": 0, "magnetic_order": "none"}, "notes_on_the_results": {"notes": ["Charges from +1 to −1 were calculated, in a supercell of 48 atoms whose images lie 10.4 Å apart. There, at one mean-value k-point, away from Γ, VASP relaxed eight defect structures with PBEsol, and then, with r²SCAN, the best at each charge that the defect held. A relaxation stops, often at its first step in the second functional, once it is predicted to gain under 4 meV more in the first or 8 meV in the second, and that gain is counted. One that runs out of steps may have up to 50 meV left. The size correction (after Kumagai and Oba) uses a static permittivity of 12.2 to 13.0 by axis. Of two sites it is on the one that is lowest at a charge of −1, by 0.00 eV in PBEsol. Its other charges were started only there, and on another site its levels may differ.", "A carrier is widely spread in the hybrid. In so small a cell its exchange with itself and the size correction then make its level too deep, so that isn't settled. In our tests such acceptors came out 0.15 to 0.35 eV deeper than measured.", "As the Fermi level rises through the gap, the defect's charge goes from 0 to −1. (0/−1) isn't settled, and came out 0.33 eV above the valence-band top and 1.87 eV below the conduction-band bottom. No positive state was found to be stable in the gap (though the crossing (+1/0) lies only 0.01 eV inside the valence band).", "Counting from the valence-band top, the study from r²SCAN's energies, in the same gap, has (0/−1) at 0.16 eV.", "At a charge of −1, it has 4 P at 2.33 Å, where Si had 4 P at 2.26 Å. At a charge of 0, with one unpaired electron and 51% of the atoms' spin on five P, it has 4 P at 2.33 to 2.37 Å, where Si had 4 P at 2.26 Å.", "At a charge of 0 a carrier has a wide orbital, which in so small a cell gains up to 0.13 eV too much by exchange with itself, so it may be bound that much less."], "on_the_method": {"known_error": "Only two deep acceptors' levels were checked, which were 0.06 and 0.13 eV deeper than measured."}}, "run_times": {"this_property": ["Our DFT code, r²SCAN single point (8 atoms, 4×4×4 k-mesh): 7 s on 4 vCPUs (AMD EPYC).", "Our DFT code, HSE06 single point with band energies (8 atoms, 4×4×4 k-mesh, bands at 6 k-points): 59 s on 16 vCPUs (AMD EPYC).", "Our DFT code, r²SCAN single point with band energies (8 atoms, 5×5×5 k-mesh, bands at 4 k-points): 7 s on 4 vCPUs (AMD EPYC).", "Our DFT code, r²SCAN DFPT Γ-point phonons, permittivity and Born charges with their ground state (8 atoms, 5×5×5 k-mesh, further k-points of its own for the field's response): 32 s on 16 vCPUs (AMD EPYC).", "pydefect, finite-size charge corrections, 10 runs: 1 to 3 s each on 4 vCPUs, summing to 23 s.", "Its runs, timed or not, include those on the perfect crystal, and the semilocal search for the defect's structures."]}}